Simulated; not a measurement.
{"formula": "CsNaNpCl6", "space_group": "P-31c", "property": "relaxed structure and formation energy", "method": {"name": "r²SCAN+U (U = 1 eV on Np)", "program": "dft", "known_error": "On 18 oxides and halides of Np and Pu in our tests, each left out of the fit of its elements' energies, it missed measured formation enthalpies by 0.04 eV per atom on average, but, partly against estimated enthalpies, it put some halides 0.05 to 0.27 too low."}, "notes": ["A learned potential took the relaxation's first steps, and DFT finished it. No distortion of lower symmetry was looked for, except any that an order of spins or orbitals brings, so the crystal may be unstable against one.", "The values with spin–orbit coupling rest on a further run, with no atom moved and the spins started along c. All the others leave it out.", "The hull is built from a list of measured and predicted phases of these elements, in the same method. Most of those were relaxed by a learned potential and then loosely by DFT, which in a few left the potential's cell as it was.", "The energies of the metals with a U, and of O₂, F₂ and Cl₂, each have a shift that is fitted to measured formation enthalpies.", "In our tests on halides, partly against estimated enthalpies, the method favoured trivalent Np too much, by up to 0.25 eV per atom, which bears on the energy above the hull.", "The formation energy is relative to bcc Cs, bcc Na, Np's fitted energy and Cl₂'s fitted energy.", "Our list of phases has no other structure of this formula, so none was compared.", "The moments on neptunium are the spins alone, without the orbital moment, which opposes the spin and is usually as large or larger. The real moments on neptunium, and their order, may be quite different, or they may vanish.", "Neptunium has no stable isotope, so this crystal is radioactive.", "The formation energy isn't corrected for spin–orbit coupling.", "In our tests on NpO₂ and PuO₂, the gap in r²SCAN+U was 0.9 to 1.4 eV too narrow (against the measured gaps in McCleskey et al., J. Appl. Phys. 113, 013515, 2013).", "With spin–orbit coupling a gap in r²SCAN+U is usually too narrow, so it needn't be nearer the real one than the gap without.", "r²SCAN+U can choose the wrong magnetic order, or give one to a crystal that really has none."], "caution": "Some of these results are doubtful; see the notes after them.", "structure": {"cell": {"a": 7.099, "c": 15.329}, "sites": [["Cs", "2b", 0, 0, 0], ["Na", "2c", "1/3", "2/3", 0.25], ["Np", "2d", "2/3", "1/3", 0.25], ["Cl", "12i", 0.0195, 0.378, 0.6516]], "relaxed_in": "r²SCAN+U (U = 1 eV on Np)", "before_relaxation": {"source": "a calculated one from the Alexandria database", "space_group": "P-31c", "cell": {"a": 7.242, "c": 15.136}, "sites": [["Cs", "2b", 0, 0, 0], ["Na", "2c", "1/3", "2/3", 0.25], ["Np", "2d", "2/3", "1/3", 0.25], ["Cl", "12i", 0.0246, 0.3855, 0.65]]}}, "values": {"formation_energy_eV_per_atom": -2.184, "energy_above_hull_meV_per_atom": 17, "band_gap_eV": 2.52, "gap_is_direct": false, "least_direct_gap_eV": 2.53, "density_g_per_cm3": 3.01, "volume_Å3_per_atom": 37.17, "magnetic_order": "ferromagnetic", "kind_of_order_is_decided_in_this_method": false, "net_moment_μB_per_formula_unit": 3.0, "band_gap_with_spin_orbit_eV": 2.29, "dimensions_of_bonding": 3, "is_polar": false, "nearest_neighbours_Å": {"Np–Cl": 2.62, "Na–Cl": 2.8, "Cs–Cl": 3.5}, "neighbours": {"Cs": "6 Cl at 3.50 Å [CsCl₆ octahedron, angles 81 to 99°]", "Na": "6 Cl at 2.80 Å [NaCl₆ octahedron, angles 79 to 95°]", "Np": "6 Cl at 2.62 Å [NpCl₆ octahedron, angles 85 to 95°]", "Cl": "1 Np at 2.62 Å, 1 Na at 2.80 Å and 1 Cs at 3.50 Å"}, "lowest_mixture_of_other_formulas": [{"formula": "Cs2NpCl6", "space_group": "P-3m1", "share_of_atoms": 0.5, "formation_energy_eV_per_atom": -2.292, "structure_is_by_analogy": true}, {"formula": "Na2NpCl6", "space_group": "P4_2/mnm", "share_of_atoms": 0.5, "formation_energy_eV_per_atom": -2.111, "structure_is_from": "Alexandria"}], "energy_above_that_mixture_meV_per_atom": 17}, "notes_on_the_results": {"notes": ["Through its 6 Cl, Na shares edges with 3 Np. Through its 6 Cl, Np shares edges with 3 Na. That count leaves out Cs.", "The magnetic order is undecided, since the lowest states are too close to rank with confidence. The spins lie 7.1 Å or more apart and hardly couple, so they would be paramagnetic at all but the lowest temperatures.", "Occupations of the f shells' natural orbitals, out of 1 for each spin, with U = 1 eV on Np: Np, majority 1.00 × 3, 0.15, 0.14 × 2, 0.00 and minority 0.10, 0.09 × 2, 0.03 × 3, 0.00. These 5f orbitals are found without spin–orbit coupling, which would mix them, so the real states are combinations of them.", "The electrons with a U may settle in several states, and this is the lowest that a search found in this cell.", "The band gap is indirect, from Γ to M. Both edges of the gap belong to the majority spin. The least direct gap within one spin lies at Γ."]}, "run_times": {"relaxation_and_ground_state": ["The learned potential PET-OMat, first guess at the structure, which DFT may not use (18 atoms): 9 s on 4 vCPUs (AMD EPYC).", "r²SCAN+U single point, 12 runs (18 atoms): from 22 s (12 k-points, light settings) to 10 min (32 k-points, spin-polarised) on 4 vCPUs (Intel Xeon), summing to 29 min.", "r²SCAN+U single point, 5 runs (spin-polarised): from 10 s (36 atoms, 9 k-points, light settings) to 5.5 min (18 atoms, 32 k-points) on 16 vCPUs, summing to 7.2 min.", "r²SCAN+U search for the lowest filling of the orbitals, 2 runs (18 atoms, 4 k-points, spin-polarised, light settings): 17 to 25 s each on 4 vCPUs (Intel Xeon).", "r²SCAN+U relaxation, 3 runs (18 atoms, spin-polarised): from 32 s (75 k-points, 2 steps) to 2.1 min (32 k-points, 8 steps) on 16 vCPUs, summing to 3.4 min.", "r²SCAN+U single point with band energies, 3 runs (18 atoms, spin-polarised): from 15 s (75 k-points, bands at 9 k-points) to 85 s (75 k-points, bands at 31 k-points) on 16 vCPUs, summing to 2.1 min.", "r²SCAN+U+SOC single point with band energies, 2 runs (18 atoms, 12 k-points): 67 s (bands at 12 k-points) and 5.5 min (with a search for the band edges over many further k-points) on 16 vCPUs (AMD EPYC).", "Together these used 7.1 vCPU-hours."]}}